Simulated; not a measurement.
{"formula": "Li2V18O39", "space_group": "C2/m", "property": "plasma frequency and Fermi velocity", "method": {"name": "r²SCAN+U (U = 1 eV on V)", "program": "The DFT code and BoltzTraP2 26.3.1", "known_error": "In our tests on 28 metals, its plasma frequencies missed the measured ones by 13% in the median and were mostly too high, most of all in the magnets Fe and FeSn, at 1.7 and 2.6 times the measured."}, "notes": ["BoltzTraP2 interpolated the bands from 287 irreducible k-points. The sums over the Fermi surface are at 300 K, without spin–orbit coupling. The plasma frequency is Drude's, unscreened. All electrons are taken to have one mean free path λ, which isn't calculated. Correlations that make electrons heavier are left out.", "These figures depend on the U, and this method can leave a real Mott insulator metallic.", "These are the figures of the magnetic order that is given, and can change much with that order.", "The remaining notes are on the crystal's structure and ground state.", "r²SCAN+U can choose the wrong magnetic order, or give one to a crystal that really has none.", "A U can give moments to a compound with one d electron that really has none, as it does the metal SrVO₃, and VO₂, whose ions really pair."], "caution": "Some of these results are doubtful; see the notes after them.", "structure": {"cell": {"a": 21.952, "b": 3.664, "c": 17.212, "beta": 105.28}, "sites": [["Li", "4i", 0.2417, 0, 0.341], ["V", "4i", 0.0503, 0, 0.0984], ["V", "4i", 0.0885, 0, 0.8249], ["V", "4i", 0.1409, 0, 0.6558], ["V", "4i", 0.1892, 0, 0.0212], ["V", "4i", 0.2427, 0, 0.8476], ["V", "4i", 0.2986, 0, 0.5513], ["V", "4i", 0.3811, 0, 0.7614], ["V", "4i", 0.4343, 0, 0.4727], ["V", "4i", 0.4782, 0, 0.3099], ["O", "2a", 0, 0, 0], ["O", "4i", 0.026, 0, 0.8604], ["O", "4i", 0.0503, 0, 0.7015], ["O", "4i", 0.081, 0, 0.5457], ["O", "4i", 0.1089, 0, 0.2147], ["O", "4i", 0.1253, 0, 0.0536], ["O", "4i", 0.1535, 0, 0.9086], ["O", "4i", 0.1738, 0, 0.7693], ["O", "4i", 0.2091, 0, 0.6332], ["O", "4i", 0.2306, 0, 0.4501], ["O", "4i", 0.2551, 0, 0.1245], ["O", "4i", 0.2815, 0, 0.9676], ["O", "4i", 0.3006, 0, 0.8028], ["O", "4i", 0.3313, 0, 0.6661], ["O", "4i", 0.3632, 0, 0.5221], ["O", "4i", 0.3848, 0, 0.354], ["O", "4i", 0.4152, 0, 0.2048], ["O", "4i", 0.4368, 0, 0.8763], ["O", "4i", 0.4544, 0, 0.7166], ["O", "4i", 0.4944, 0, 0.5724]], "relaxed_in": "r²SCAN+U (U = 1 eV on V)", "starting_structure": "a measured one from the Crystallography Open Database"}, "values": {"plasma_frequency_eV": 0.92, "rms_fermi_velocity_1e5_m_per_s": 1.99, "resistivity_times_mean_free_path_1e-16_ohm_m2": 146, "lowest_plasma_frequency_eV": 0.07, "highest_plasma_frequency_eV": 1.59, "resistivity_times_mean_free_path_along_best_axis_1e-16_ohm_m2": 49.4, "resistivity_times_mean_free_path_along_worst_axis_1e-16_ohm_m2": null, "spin_polarisation_of_current_percent": 100}, "ground_state": {"method": "r²SCAN+U", "program": "dft", "energy_above_hull_meV_per_atom": 29, "magnetic_order": "ferromagnetic", "kind_of_order_is_decided_in_this_method": false}, "notes_on_the_results": {"notes": ["The plasma frequency is 1.59 eV along b, 0.10 at 9° from [101] and 0.07 at 6° from [10−1], with a root mean square of 0.92.", "The resistivity times λ is 49.4 × 10⁻¹⁶ Ω m² along b, 4500 at 16° from [101] and 8900 at 2° from [10−1], with a harmonic mean of 146. A product of over 999 isn't given as a value, since it is only rough, and the k-mesh's noise can make it far too low.", "The mean plasma frequency is 0.92 eV for the majority spin and 0.00 eV for the minority spin, which add in squares. In these sums the two spins have 0.09 and 0.00 states per eV and atom. With one relaxation time, the current's spin polarisation is 100%, in favour of the majority spin.", "A plasma frequency under 0.2 eV may be mostly the k-mesh's noise.", "Its free electrons move almost only along one direction. Such a metal often opens a gap by a Peierls distortion, which needs a larger cell or less symmetry than the relaxation allows.", "The remaining notes are on the crystal's structure and ground state.", "The magnetic order is undecided, since the lowest states are too close to rank with confidence.", "The crystal comes out as a metal with its U, which suits insulators: a U favours moments, and an order of charges or orbitals that would open a gap can be missed."]}, "run_times": {"this_property": ["r²SCAN+U single point with band energies, 8 runs (59 atoms, 150 k-points, spin-polarised): from 2.1 min (bands at 109 k-points) to 6.3 min (bands at 160 k-points) on 16 vCPUs (AMD EPYC), summing to 32 min.", "BoltzTraP2, band interpolation and Boltzmann transport, 3 runs (59 atoms, 15 bands): from 3 s (48 irreducible k-points) to 3 s (287 irreducible k-points) on 4 vCPUs (AMD EPYC), summing to 9 s.", "Together these used 8.5 vCPU-hours."]}}